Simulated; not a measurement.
{"formula": "Sn2P2S6", "space_group": "P2_1/c", "property": "infrared spectrum", "method": {"name": "r²SCAN, from the harmonic vibrations at Γ and the Born charges", "program": "dft", "known_error": "In our tests of r²SCAN on 200 measured infrared and Raman lines of 41 crystals, half of the frequencies were within 1.6% and nine in ten within 7%, soft ones worst, but no intensity was compared with a measurement."}, "notes": ["By symmetry, the optical modes are 15Ag + 15Bg, seen in Raman spectra alone; and 14Au + 13Bu, seen in infrared spectra alone.", "Only a few kinds of bond are examined in naming a mode's motion, so it may also stretch others.", "The lines are at their harmonic, transverse frequencies. Stability away from Γ wasn't calculated. Intensities are areas, averaged over directions and for a mole of the formula as it's written. A relative one has the largest as 100, and is null where symmetry forbids the line. Brackets give the direction of the field that is absorbed. Only the main shares of the kinetic energy are given.", "The values leave out spin–orbit coupling.", "The remaining notes are on the crystal's structure and ground state.", "A real form can lie above another if it is made at high pressure or temperature. DFT can also misrank two forms, as r²SCAN puts rutile above anatase, and hcp Co above bcc.", "The gap in r²SCAN is typically 20 to 30% too narrow, by our tests."], "caution": "The crystal's structure or ground state is in some doubt; see the notes after the results.", "values": {"infrared_active_lines": 27, "strongest_line_cm-1": 554, "its_intensity_km_per_mol": 1038, "total_intensity_km_per_mol": 4486, "highest_polar_longitudinal_frequency_cm-1": 593, "lines": [{"frequency_cm-1": 39, "symmetry": "Ag", "relative_intensity": null, "raman_active": true, "kinetic_energy": "Sn 94%"}, {"frequency_cm-1": 43, "symmetry": "Au (∥ b)", "relative_intensity": 13, "raman_active": false, "kinetic_energy": "Sn 74%, S 20%"}, {"frequency_cm-1": 44, "symmetry": "Bu (⊥ b)", "relative_intensity": 25, "raman_active": false, "kinetic_energy": "Sn 77%, S 19%"}, {"frequency_cm-1": 51, "symmetry": "Au (∥ b)", "relative_intensity": 2, "raman_active": false, "kinetic_energy": "Sn 84%"}, {"frequency_cm-1": 51, "symmetry": "Ag", "relative_intensity": null, "raman_active": true, "kinetic_energy": "Sn 89%"}, {"frequency_cm-1": 53, "symmetry": "Bg", "relative_intensity": null, "raman_active": true, "kinetic_energy": "Sn 85%"}, {"frequency_cm-1": 59, "symmetry": "Ag", "relative_intensity": null, "raman_active": true, "kinetic_energy": "Sn 78%, S 20%"}, {"frequency_cm-1": 66, "symmetry": "Bg", "relative_intensity": null, "raman_active": true, "kinetic_energy": "Sn 80%, S 17%"}, {"frequency_cm-1": 74, "symmetry": "Au (∥ b)", "relative_intensity": 13, "raman_active": false, "kinetic_energy": "Sn 47%, S 33%, P 20%"}, {"frequency_cm-1": 75, "symmetry": "Bu (⊥ b)", "relative_intensity": 28, "raman_active": false, "kinetic_energy": "Sn 47%, S 46%", "motion": "stretches Sn–S"}, {"frequency_cm-1": 78, "symmetry": "Bg", "relative_intensity": null, "raman_active": true, "kinetic_energy": "Sn 75%, S 24%"}, {"frequency_cm-1": 82, "symmetry": "Ag", "relative_intensity": null, "raman_active": true, "kinetic_energy": "S 85%", "motion": "turns P₂S₆ groups"}, {"frequency_cm-1": 89, "symmetry": "Bg", "relative_intensity": null, "raman_active": true, "kinetic_energy": "S 76%, Sn 21%", "motion": "turns P₂S₆ groups"}, {"frequency_cm-1": 91, "symmetry": "Bu (⊥ b)", "relative_intensity": 11, "raman_active": false, "kinetic_energy": "S 54%, Sn 31%"}, {"frequency_cm-1": 92, "symmetry": "Au (∥ b)", "relative_intensity": 0, "raman_active": false, "kinetic_energy": "S 77%, Sn 15%", "motion": "shifts P₂S₆ groups"}, {"frequency_cm-1": 100, "symmetry": "Bu (⊥ b)", "relative_intensity": 18, "raman_active": false, "kinetic_energy": "S 45%, Sn 30%, P 24%", "motion": "shifts P₂S₆ groups"}, {"frequency_cm-1": 115, "symmetry": "Au (∥ b)", "relative_intensity": 0, "raman_active": false, "kinetic_energy": "S 72%, P 25%", "motion": "shifts P₂S₆ groups"}, {"frequency_cm-1": 130, "symmetry": "Bu (⊥ b)", "relative_intensity": 22, "raman_active": false, "kinetic_energy": "S 91%", "motion": "bends P₂S₆ groups"}, {"frequency_cm-1": 131, "symmetry": "Ag", "relative_intensity": null, "raman_active": true, "kinetic_energy": "S 74%", "motion": "turns P₂S₆ groups"}, {"frequency_cm-1": 134, "symmetry": "Ag", "relative_intensity": null, "raman_active": true, "kinetic_energy": "S 93%", "motion": "turns P₂S₆ groups"}, {"frequency_cm-1": 142, "symmetry": "Au (∥ b)", "relative_intensity": 0, "raman_active": false, "kinetic_energy": "S 85%", "motion": "bends P₂S₆ groups"}, {"frequency_cm-1": 143, "symmetry": "Bg", "relative_intensity": null, "raman_active": true, "kinetic_energy": "S 69%, Sn 19%", "motion": "turns P₂S₆ groups"}, {"frequency_cm-1": 144, "symmetry": "Bg", "relative_intensity": null, "raman_active": true, "kinetic_energy": "S 95%", "motion": "turns P₂S₆ groups"}, {"frequency_cm-1": 146, "symmetry": "Au (∥ b)", "relative_intensity": 3, "raman_active": false, "kinetic_energy": "S 85%", "motion": "bends P₂S₆ groups"}, {"frequency_cm-1": 152, "symmetry": "Bu (⊥ b)", "relative_intensity": 10, "raman_active": false, "kinetic_energy": "S 91%", "motion": "bends P₂S₆ groups"}, {"frequency_cm-1": 173, "symmetry": "Bu (⊥ b)", "relative_intensity": 16, "raman_active": false, "kinetic_energy": "S 91%", "motion": "bends P₂S₆ groups"}, {"frequency_cm-1": 175, "symmetry": "Ag", "relative_intensity": null, "raman_active": true, "kinetic_energy": "S 92%", "motion": "bends P₂S₆ groups"}, {"frequency_cm-1": 175, "symmetry": "Bg", "relative_intensity": null, "raman_active": true, "kinetic_energy": "S 93%", "motion": "bends P₂S₆ groups"}, {"frequency_cm-1": 191, "symmetry": "Au (∥ b)", "relative_intensity": 2, "raman_active": false, "kinetic_energy": "S 83%", "motion": "bends P₂S₆ groups"}, {"frequency_cm-1": 199, "symmetry": "Ag", "relative_intensity": null, "raman_active": true, "kinetic_energy": "S 94%", "motion": "bends P₂S₆ groups"}, {"frequency_cm-1": 206, "symmetry": "Bg", "relative_intensity": null, "raman_active": true, "kinetic_energy": "S 87%", "motion": "bends P₂S₆ groups"}, {"frequency_cm-1": 206, "symmetry": "Ag", "relative_intensity": null, "raman_active": true, "kinetic_energy": "S 91%", "motion": "bends P₂S₆ groups"}, {"frequency_cm-1": 214, "symmetry": "Bu (⊥ b)", "relative_intensity": 11, "raman_active": false, "kinetic_energy": "S 82%, P 18%", "motion": "bends P₂S₆ groups"}, {"frequency_cm-1": 221, "symmetry": "Au (∥ b)", "relative_intensity": 0, "raman_active": false, "kinetic_energy": "S 88%", "motion": "bends P₂S₆ groups"}, {"frequency_cm-1": 224, "symmetry": "Bg", "relative_intensity": null, "raman_active": true, "kinetic_energy": "S 89%", "motion": "bends P₂S₆ groups"}, {"frequency_cm-1": 246, "symmetry": "Ag", "relative_intensity": null, "raman_active": true, "kinetic_energy": "S 74%, P 26%", "motion": "bends P₂S₆ groups"}, {"frequency_cm-1": 248, "symmetry": "Bg", "relative_intensity": null, "raman_active": true, "kinetic_energy": "S 76%, P 24%", "motion": "bends P₂S₆ groups"}, {"frequency_cm-1": 264, "symmetry": "Bu (⊥ b)", "relative_intensity": 13, "raman_active": false, "kinetic_energy": "S 91%", "motion": "bends P₂S₆ groups"}, {"frequency_cm-1": 275, "symmetry": "Au (∥ b)", "relative_intensity": 0, "raman_active": false, "kinetic_energy": "S 92%", "motion": "bends P₂S₆ groups"}, {"frequency_cm-1": 275, "symmetry": "Ag", "relative_intensity": null, "raman_active": true, "kinetic_energy": "S 86%", "motion": "bends P₂S₆ groups"}, {"frequency_cm-1": 281, "symmetry": "Bu (⊥ b)", "relative_intensity": 18, "raman_active": false, "kinetic_energy": "S 58%, P 42%", "motion": "bends P₂S₆ groups"}, {"frequency_cm-1": 284, "symmetry": "Au (∥ b)", "relative_intensity": 14, "raman_active": false, "kinetic_energy": "S 60%, P 39%", "motion": "bends P₂S₆ groups"}, {"frequency_cm-1": 294, "symmetry": "Bg", "relative_intensity": null, "raman_active": true, "kinetic_energy": "S 88%", "motion": "bends P₂S₆ groups"}, {"frequency_cm-1": 377, "symmetry": "Bg", "relative_intensity": null, "raman_active": true, "kinetic_energy": "S 81%, P 19%", "motion": "stretches P–P"}, {"frequency_cm-1": 379, "symmetry": "Ag", "relative_intensity": null, "raman_active": true, "kinetic_energy": "S 80%, P 20%", "motion": "stretches P–P"}, {"frequency_cm-1": 439, "symmetry": "Bu (⊥ b)", "relative_intensity": 15, "raman_active": false, "kinetic_energy": "S 79%, P 21%", "motion": "stretches P–S symmetrically"}, {"frequency_cm-1": 439, "symmetry": "Au (∥ b)", "relative_intensity": 0, "raman_active": false, "kinetic_energy": "S 77%, P 23%", "motion": "stretches P–S symmetrically"}, {"frequency_cm-1": 544, "symmetry": "Ag", "relative_intensity": null, "raman_active": true, "kinetic_energy": "P 70%, S 30%", "motion": "stretches P–S"}, {"frequency_cm-1": 546, "symmetry": "Bg", "relative_intensity": null, "raman_active": true, "kinetic_energy": "P 72%, S 28%", "motion": "stretches P–S"}, {"frequency_cm-1": 554, "symmetry": "Bu (⊥ b)", "relative_intensity": 100, "raman_active": false, "kinetic_energy": "P 62%, S 38%", "motion": "stretches P–S antisymmetrically"}, {"frequency_cm-1": 556, "symmetry": "Ag", "relative_intensity": null, "raman_active": true, "kinetic_energy": "P 70%, S 30%", "motion": "stretches P–S"}, {"frequency_cm-1": 557, "symmetry": "Bg", "relative_intensity": null, "raman_active": true, "kinetic_energy": "P 69%, S 31%", "motion": "stretches P–S"}, {"frequency_cm-1": 559, "symmetry": "Au (∥ b)", "relative_intensity": 3, "raman_active": false, "kinetic_energy": "P 61%, S 39%", "motion": "stretches P–S antisymmetrically"}, {"frequency_cm-1": 567, "symmetry": "Ag", "relative_intensity": null, "raman_active": true, "kinetic_energy": "P 66%, S 34%", "motion": "stretches P–S antisymmetrically"}, {"frequency_cm-1": 576, "symmetry": "Au (∥ b)", "relative_intensity": 55, "raman_active": false, "kinetic_energy": "P 61%, S 38%", "motion": "stretches P–S antisymmetrically"}, {"frequency_cm-1": 579, "symmetry": "Bu (⊥ b)", "relative_intensity": 40, "raman_active": false, "kinetic_energy": "P 62%, S 37%", "motion": "stretches P–S antisymmetrically"}, {"frequency_cm-1": 583, "symmetry": "Bg", "relative_intensity": null, "raman_active": true, "kinetic_energy": "P 65%, S 34%", "motion": "stretches P–S antisymmetrically"}]}, "structure": {"cell": {"a": 6.575, "b": 7.657, "c": 11.508, "beta": 123.83}, "sites": [["Sn", "4e", 0.2397, 0.1491, 0.2832], ["P", "4e", 0.1243, 0.605, 0.0711], ["S", "4e", 0.097, 0.2024, 0.94], ["S", "4e", 0.2986, 0.6871, 0.9792], ["S", "4e", 0.3538, 0.0008, 0.7625]], "relaxed_in": "r²SCAN", "starting_structure": "a calculated one from the Materials Project"}, "ground_state": {"method": "r²SCAN", "program": "dft", "energy_above_hull_meV_per_atom": 7, "magnetic_order": "none"}, "notes_on_the_results": {"notes": ["The Born charges, as means over directions and each element's atoms, are 3.73 for Sn, 2.18 for P and −1.97 for S. A line's dipole needn't follow from the mean Born charges, since their principal values run from 2.61 to 4.40 for Sn, from 0.83 to 3.33 for P and from −3.23 to −0.81 for S.", "The remaining notes are on the crystal's structure and ground state.", "The crystal lies 7 meV per atom above another structure of this formula, a measured one (COD 7222638) in space group Pc."]}, "run_times": {"this_property": ["r²SCAN DFPT Γ-point phonons, permittivity and Born charges with their ground state (20 atoms, 36 k-points, further k-points of its own for the field's response): 1.7 min on 16 vCPUs (AMD EPYC).", "r²SCAN DFPT Γ-point phonons with their ground state (20 atoms, 120 k-points): 5.3 min on 16 vCPUs (AMD EPYC).", "Together these used 1.9 vCPU-hours."]}}